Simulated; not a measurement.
{"fragment": "AlHCl", "formula": "AlHCl", "face": "θ-CuAl₂(001)", "about": "Part of a network of reactions for the thermal atomic layer deposition of CuAl2 on itself. The slab was cut from the crystal at rev-vdW-DF2's lattice (a = 6.044, c = 4.870 Å), and is 7.1 Å thick, with its lowest 55% of atoms held and Al outermost. In rev-vdW-DF2 it had the lowest surface energy of 29 endings of 9 low-index faces that aren't polar, each in its smallest cell, at chemical potentials midway between those of the film's equilibria with its two neighbouring solids. In rev-vdW-DF2's tests of this slab with Cl, CO and an adatom, a finer k-mesh than the energies' moved an energy of adsorption by up to 0.07 eV (5.8%), a wider cell (where the site was the same) by 0.02 eV (1.8%), and more held layers by 0.10 eV (8.0%), where the percentages are of those energies' mean size. The film is taken to be this form of the crystal, though it may grow in another, or be amorphous.", "method": "Plane-wave PAW DFT. rev-vdW-DF2 made the structures and vibrations, from starts that learned potentials proposed, and r²SCAN+rVV10, optB88-vdW and RPBE are single points on those structures. optB88-vdW is close kin to rev-vdW-DF2, so their agreement shows little, and RPBE has no dispersion, so it binds large fragments too weakly. A star marks what is adsorbed. Each fragment is alone in its cell on a clean face, where a film that grows is crowded and rough. Energies are electronic, with no zero-point energy unless they say so. The slab is Al64Cu24, with its lowest 48 atoms held, in a cell of 1.46 nm² by 25 Å, with a dipole correction. Its k-mesh is 3×3 for structures and 3×3 for energies, which are extrapolated from a Gaussian smearing of 0.2 eV. Each energy had a search for lower electronic states. rev-vdW-DF2's also tested for a magnet, and the other methods have spin only where it found one. Free molecules and solids were relaxed in rev-vdW-DF2 too, in cells and meshes of their own, and each method has one cutoff for them and the slab. Atoms count as bonded within 1.22 times the sum of their covalent radii plus 0.1 Å, and hollows of different stacking aren't told apart. Wavenumbers are with the slab held still, so by the reduced mass the stretch of a bond to one of its atoms is too low, by up to about half where that atom is much the lighter.", "search": "The learned potential PET-MAD relaxed 40 starts, which were made by docking it at random sites. It then tried 16 changes to the lowest. Another learned potential relaxed 96 more starts. DFT relaxed 5 of the proposed structures.", "known_errors": ["Against 9 binding energies of H, O and small molecules on Ru, Rh and Ir, derived from measurements, the mean absolute error was 0.33 eV (29% of the mean size) in rev-vdW-DF2, 0.49 (43%) in r²SCAN+rVV10, 0.33 (29%) in optB88-vdW and 0.29 (25%) in RPBE. In rev-vdW-DF2, all of them were too strong. RPBE's error is mostly that of NH₃ and two alkanes, which it binds too weakly or not at all. In rev-vdW-DF2, 7 differences between them of over 0.2 eV (0.61 on average) were 25% off, and 100% had the right sign. So rev-vdW-DF2 missed our pass mark (0.2 eV and 25%, with differences under 50% off and 85% right in sign). Trends between faces are barely tested. No measured case had a halogen, a precursor or a large ligand, or was on Mo or a compound.", "In all 26 whole reactions that were checked against tabulated enthalpies (of metal halides, carbonyls and RuO₄), all four methods put the way from the gaseous precursor to the film too far uphill, by a mean 1.6 to 1.9 eV a molecule (47% to 57% of the mean size). Their spread doesn't show this error, and how it's shared among the steps is unknown.", "A random 75 early fragments were searched again, about three times as hard and from another seed. In rev-vdW-DF2 that found a state over 0.1 eV lower (3% of a mean formation energy) in 6 of them, by at most 0.8 eV. The larger ones among them had had about 50 to 65 starts on PET-MAD, where later ones have 112."], "first_starts_that_became_something_else_on_PET-MAD": {"AlCl* + H*": 1}, "formation_energy_eV": {"reaction": "Al(solid) + HCl(g) → AlHCl*", "rev-vdW-DF2": -1.7, "r²SCAN+rVV10": -1.75, "optB88-vdW": -1.96, "RPBE": -1.46, "range": "0.50 eV, 29% of their mean size (0.26 eV without RPBE)", "signs": "agree"}, "in_rev-vdW-DF2": {"bonded": "Al to 3 Al; H to 1 Al", "bonds_to_the_slab_Å": {"Al1–Al(s)": [2.59, 2.59, 3.01], "H3–Al(s)": [1.74]}, "own_bonds_Å": {"Al1–Cl2": 2.13, "Al1–H3": 1.76}, "bader_charge_e": -0.07, "bader_charges_e": {"Al1": 1.57, "Cl2": -0.82, "H3": -0.82}, "work_function_eV": {"clean": 4.06, "with_it": 4.67}, "largest_move_of_a_slab_atom_Å": 0.66, "wavenumbers_cm-1": "47 48 138 188 217 502 506 1052 1409", "poses_and_their_eV_above_it_on_the_structures_mesh": [["Al to 3 Al; H to 1 Al", 0.0], ["Al to 2 Al; Cl to 1 Al", 0.06], ["Al to 4 Al and 1 Cu; Cl to 1 Al; H to 1 Al", 0.07], ["Al to 4 Al and 1 Cu; H to 1 Al", 0.11]], "structure_Å": "Al1 0.00 0.00 2.05; Cl2 -0.23 0.23 4.16; H3 1.24 -1.23 1.85; Al(s) -1.70 -0.94 0.34; Al(s) 0.94 1.70 0.34; Al(s) 1.69 -1.69 0.23"}, "run_times": ["a search for a fragment's poses with the learned potential PET-MAD (91 atoms): 184 s on 16 vCPUs (AMD EPYC).", "relaxations with a learned potential, and not DFT (91 atoms): 11 s on one shared H100.", "rev-vdW-DF2 relaxation of a slab, 6 runs (88 to 91 atoms): 45 to 231 s each on 16 vCPUs (AMD EPYC).", "rev-vdW-DF2 single point on a slab, with a search for lower electronic states, 4 runs (88 to 91 atoms): 29 to 344 s each on 16 vCPUs (AMD EPYC).", "r²SCAN+rVV10 single point on a slab, with a search for lower electronic states, 2 runs (88 to 91 atoms): 112 to 156 s each on 16 vCPUs (AMD EPYC).", "optB88-vdW single point on a slab, with a search for lower electronic states, 2 runs (88 to 91 atoms): 32 to 84 s each on 16 vCPUs (AMD EPYC).", "RPBE single point on a slab, with a search for lower electronic states, 2 runs (88 to 91 atoms): 34 to 35 s each on 16 vCPUs (AMD EPYC).", "rev-vdW-DF2 force constants of an adsorbate by finite differences in the DFT code (91 atoms): 467 s on 16 vCPUs (AMD EPYC)."]}